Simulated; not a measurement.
{"material": "amorphous Sb₄₄As₁₆Te₄₀", "family": "infrared chalcogenide glasses", "design": {"base": "Sb", "second": "As", "second_percent": 16, "third": "Te", "third_percent": 40, "fourth": null, "fourth_percent": 0}, "nominal_atomic_percent": {"As": 16.0, "Sb": 44.0, "Te": 40.0}, "method": "One cell of this glass, which learned potentials quenched from the melt and DFT then relaxed. One cell's values scatter about the glass's. The melts were cooled under a load, which was chosen to bring six trial glasses near their measured densities. So fast a quench leaves more disorder than a real glass has, and the composition may really crystallise or unmix. VASP then calculated the cells in r²SCAN+rVV10 at one k-point, without spin. A cell counts as relaxed if no force is over 0.15 eV/Å. A learned potential proposes how the ions follow a strain or a field, and directions in which it slides are pinned. That can leave one cell's modulus a fifth too high. The moduli are Voigt's averages, an upper bound. Neighbours are counted within 0.4 Å of the sum of their covalent radii but not across four-membered rings, and their means are over the atoms. The mean bond length averages each kind of bond's median. The formation energy is from the elements' crystals and molecules, whose runs had their own cutoff and k-meshes, with no correction. The electrons' responses are plain r²SCAN's. The spectrum is of independent electrons on a finer mesh, with the empty bands raised by HSE06's shift. Tauc's line is fitted where α is 100,000 to 400,000 per cm. The index is at 1550 nm, from that spectrum alone. The index leaves out the defects' absorption, below the Tauc gap or under 0.25 eV in r²SCAN. A nearly gapless cell's index can be a fifth from the others'.", "check_against_measurements": {"summary": "Against measurements on chalcogenide films and glasses, this method's mean error, and its root-mean-square error in a change, were: density 3% low and 4% (32 cases, and 1 with no value); Young's modulus 14% low and 20% (32 cases); index 7% high and 11% (18 cases); dielectric constant κ 4% high and 24% (8 cases, and 2 with no value); Tauc gap 22% low and 29% (27 cases). Over amorphous materials of all sorts, they were 1% high and 2% for 50 bond lengths, and 1% high and 13% for 53 coordination numbers. Between like materials the Tauc gap did no better than predicting no change. There were too few cases to judge dielectric constant κ. No formation energy or thermal conductivity was compared.", "properties": {"density": {"bar": "met", "least_change_taken_as_resolved": "10%"}, "Young's modulus": {"bar": "missed, with an error in a change of 20%, against a bar of 13% and 44% for predicting no change", "least_change_taken_as_resolved": "22%"}, "refractive index": {"bar": "missed, with an error in a change of 11%, against a bar of 3.5% and 22% for predicting no change", "least_change_taken_as_resolved": "13%"}, "mean bond length": {"bar": "missed, with an error in a change of 2.7% among films, against a bar of 2% and 22% for predicting no change", "least_change_taken_as_resolved": "4%"}, "mean coordination number": {"bar": "missed, with an error in a change of 13% (15% among films), against a bar of 10% and 69% for predicting no change", "least_change_taken_as_resolved": "17%"}}, "failed": {"Tauc gap, between like materials": "an error in a change of 29%, against a bar of 9% and 24% for predicting no change"}}, "atoms_in_the_cell": {"As": 16, "Sb": 44, "Te": 40}, "density_g_per_cm3": 5.808, "youngs_modulus_gpa": 20.894, "mean_coordination": 2.68, "mean_bond_length_angstrom": 2.811, "formation_energy_ev_per_atom": 0.06, "refractive_index": 5.259, "tauc_gap_ev": 0.576, "bulk_modulus_gpa": 18.621, "shear_modulus_gpa": 7.957, "hse06_gap_between_levels_at_gamma_ev": 0.698, "failures": ["It gave no response to a field. The electrons didn't reach self-consistency."], "structure_from_the_learned_potential": {"cubic_cell_side_angstrom": 14.756, "positions_angstrom": {"As": [[13.618, 1.363, 12.559], [8.614, 3.662, 5.668], [2.773, 3.296, 3.608], [9.875, 5.6, 4.729], [4.058, 8.841, 2.405], [6.69, 12.622, 6.349], [13.021, 8.021, 4.944], [9.148, 1.977, 3.963], [14.36, 7.273, 11.803], [5.176, 10.704, 5.878], [6.965, 1.505, 2.841], [6.72, 8.965, 6.648], [9.424, 13.345, 3.038], [11.236, 8.266, 12.201], [12.54, 9.808, 13.532], [7.028, 13.765, 2.599]], "Sb": [[13.674, 13.25, 7.74], [14.083, 5.736, 6.032], [5.527, 10.953, 3.201], [7.457, 7.407, 11.584], [0.011, 3.707, 11.153], [1.156, 6.074, 9.86], [3.824, 6.518, 3.784], [3.217, 13.798, 3.252], [10.896, 9.647, 9.923], [10.68, 4.592, 8.926], [2.458, 3.525, 12.766], [0.866, 4.034, 1.915], [4.967, 7.666, 8.266], [8.953, 11.395, 11.219], [2.937, 0.542, 5.709], [2.026, 5.681, 14.65], [8.934, 9.293, 13.22], [0.44, 14.642, 2.701], [4.167, 11.333, 12.965], [8.857, 11.113, 7.009], [5.658, 7.878, 0.493], [12.032, 0.302, 10.649], [5.446, 2.564, 13.592], [11.585, 2.402, 13.94], [5.961, 3.993, 5.473], [4.563, 3.376, 9.242], [0.224, 10.879, 10.846], [3.839, 1.554, 1.843], [8.49, 1.663, 8.029], [0.67, 1.975, 4.702], [0.936, 1.767, 9.192], [14.102, 13.731, 13.713], [7.945, 9.38, 2.799], [2.122, 10.423, 7.153], [0.583, 9.272, 13.228], [9.318, 4.494, 2.286], [5.586, 12.876, 8.785], [9.945, 10.885, 4.339], [11.225, 9.933, 1.223], [7.367, 13.812, 14.654], [13.512, 10.91, 4.567], [12.188, 3.95, 2.094], [1.441, 9.624, 1.567], [8.61, 5.083, 12.934]], "Te": [[2.812, 7.346, 6.49], [12.297, 2.205, 8.537], [1.034, 6.709, 3.244], [2.071, 13.356, 7.58], [7.185, 7.334, 4.594], [11.165, 4.72, 11.684], [2.425, 12.049, 0.383], [2.761, 9.955, 9.955], [1.168, 13.437, 11.575], [12.419, 7.313, 2.515], [13.978, 10.383, 7.585], [13.928, 5.811, 13.919], [9.104, 7.543, 9.261], [3.416, 1.109, 10.447], [12.075, 1.103, 1.746], [1.92, 3.831, 7.547], [6.488, 10.5, 10.118], [12.912, 6.372, 8.567], [13.23, 13.815, 4.998], [9.671, 0.175, 5.894], [7.942, 2.118, 0.427], [3.778, 8.518, 13.086], [6.666, 5.407, 7.845], [12.098, 12.109, 12.282], [9.75, 6.586, 0.398], [12.063, 3.903, 5.034], [1.399, 1.394, 0.29], [9.814, 0.808, 12.354], [7.629, 14.408, 9.917], [10.252, 12.713, 0.617], [4.787, 14.565, 13.591], [13.578, 11.421, 1.683], [10.794, 8.493, 6.198], [3.767, 5.517, 11.093], [6.829, 3.079, 11.125], [6.45, 11.042, 14.592], [5.876, 1.497, 6.869], [10.737, 12.989, 8.225], [4.96, 5.214, 1.151], [1.585, 10.907, 4.179]]}}, "structure_relaxed_by_dft": {"cubic_cell_side_angstrom": 14.939, "positions_angstrom": {"As": [[13.962, 1.312, 12.782], [8.668, 3.656, 5.803], [2.605, 3.488, 3.651], [9.79, 5.725, 4.913], [4.152, 8.906, 2.547], [6.893, 12.749, 6.256], [13.234, 8.093, 5.075], [9.265, 1.966, 4.078], [14.338, 7.402, 11.849], [5.318, 10.774, 6.05], [7.133, 1.504, 2.816], [6.828, 9.02, 6.929], [9.644, 13.536, 2.943], [11.419, 8.303, 12.381], [12.639, 10.037, 13.609], [7.208, 13.974, 2.571]], "Sb": [[13.732, 13.248, 7.798], [14.248, 5.726, 5.992], [5.608, 10.997, 3.393], [7.671, 7.286, 11.526], [14.913, 3.804, 11.33], [1.034, 6.108, 9.952], [3.778, 6.523, 3.883], [3.365, 14.199, 3.299], [11.169, 9.586, 10.034], [10.916, 4.655, 8.961], [2.38, 3.753, 12.966], [0.72, 4.223, 1.92], [4.926, 7.707, 8.375], [9.128, 11.319, 11.231], [2.893, 0.654, 5.829], [1.793, 5.929, 14.791], [8.993, 9.214, 13.243], [0.58, 14.861, 2.674], [4.367, 11.44, 13.225], [9.029, 11.215, 6.893], [5.726, 7.976, 0.577], [12.313, 0.377, 10.829], [5.626, 2.605, 13.772], [11.925, 2.436, 14.12], [6.039, 3.933, 5.579], [4.552, 3.352, 9.47], [0.205, 11.02, 10.869], [3.905, 1.778, 1.961], [8.502, 1.649, 8.223], [0.606, 2.005, 4.708], [0.942, 1.744, 9.517], [14.285, 13.768, 13.805], [8.02, 9.431, 2.932], [2.253, 10.622, 7.243], [0.394, 9.383, 13.26], [9.268, 4.638, 2.443], [5.815, 12.985, 8.716], [10.062, 11.09, 4.183], [11.43, 10.158, 1.125], [7.461, 14.01, 14.82], [13.703, 11.008, 4.528], [12.155, 4.252, 2.157], [1.683, 9.722, 1.614], [8.831, 5.069, 13.038]], "Te": [[2.774, 7.517, 6.589], [12.417, 2.168, 8.586], [0.985, 6.857, 3.317], [2.005, 13.645, 7.666], [7.242, 7.431, 4.768], [11.394, 4.777, 11.737], [2.654, 12.161, 0.442], [2.73, 9.953, 10.041], [1.245, 13.51, 11.743], [12.427, 7.432, 2.712], [14.265, 10.416, 7.536], [13.898, 6.172, 14.145], [9.328, 7.566, 9.229], [3.441, 1.104, 10.748], [12.36, 1.3, 1.732], [1.986, 3.715, 7.757], [6.63, 10.595, 10.068], [13.173, 6.398, 8.581], [13.408, 13.856, 5.08], [9.66, 0.129, 6.076], [8.077, 2.234, 0.428], [3.991, 8.605, 13.3], [6.558, 5.427, 7.947], [12.257, 12.297, 12.313], [9.483, 6.722, 0.446], [12.128, 3.998, 5.074], [1.501, 1.511, 0.394], [10.14, 0.84, 12.56], [7.703, 14.541, 10.052], [10.386, 12.843, 0.5], [4.846, 14.79, 13.975], [13.806, 11.521, 1.669], [11.038, 8.639, 6.328], [3.724, 5.599, 11.262], [6.933, 3.086, 11.323], [6.712, 11.234, 14.781], [5.868, 1.501, 7.059], [10.76, 13.016, 8.354], [4.833, 5.385, 1.18], [1.614, 11.151, 4.094]]}}, "run_times": ["melt and quench on a learned NEP in LAMMPS, and an anneal on PET-MAD-S 1.6, 6 runs (100 atoms): 1,176 to 1,473 s each on 4 vCPUs (AMD EPYC).", "r²SCAN+rVV10 relaxation in VASP, 6 runs (100 atoms): 639 to 1,209 s each on 16 vCPUs (AMD EPYC, Intel Xeon).", "r²SCAN response to a field in VASP, with no result, 3 runs: 116 to 26,235 s each on 16 vCPUs (AMD EPYC).", "r²SCAN+rVV10 elastic constants in VASP, 6 runs (100 atoms): 1,083 to 1,861 s each on 16 vCPUs (AMD EPYC).", "HSE06 levels in VASP, 4 runs (100 atoms): 154 to 302 s each on 16 vCPUs (AMD EPYC, Intel Xeon).", "r²SCAN optical spectrum in VASP, 4 runs (100 atoms): 600 to 1,117 s each on 16 vCPUs (AMD EPYC).", "r²SCAN response to a field in VASP (100 atoms): 9,497 s on 16 vCPUs (AMD EPYC).", "r²SCAN+rVV10 force constants in VASP (100 atoms): 1,255 s on 16 vCPUs (AMD EPYC)."]}